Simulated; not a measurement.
{"conductor": "W (bcc)", "boundary": "Σ7 (321)[-111] symmetric tilt boundary", "disorientation_deg": 38.2, "guest": "O", "series": ["The resistance that guests add to the Σ7 (321)[-111] symmetric tilt boundary of W (bcc)", "The resistance that O adds to conductors' grain boundaries"], "method": "Landauer transmission at zero bias between two semi-infinite perfect crystals, from plane-wave PAW DFT in our DFT code, in r²SCAN, PBEsol, LAK (the meta-GGA of Lebeda, Aschebrock and Kümmel) and PBEsol+SOC (with spin–orbit coupling), all on one structure. The junction's potential comes from a slab of 60 atoms, with about 15 Å or more of each crystal, k-points that span 38 Å or more, a Gaussian smearing of 0.1 eV and no search for lower electronic states. Each crystal's potential comes from a bulk run of its own. The plane waves fade out smoothly around 540 eV in r²SCAN, 510 eV in PBEsol, 570 eV in LAK and 510 eV in PBEsol+SOC. The conductance per area, G, is averaged over the electrons' energies at 300 K, with the atoms at rest, and is summed over 1,756 inequivalent k-points in r²SCAN, which the program refined. With G₁ and G₂ the perfect crystals' ballistic conductances, the specific resistance is 1/G − (1/G₁ + 1/G₂)/2, a formula that takes the arriving electrons' directions to be randomised. 1 fΩ m² is 10⁻¹⁵ Ω m². Those sizes and methods are of the cell with 5.32 guests per nm². The clean boundary has the same cutoffs, in its own repeat.", "structure_found_by": "The clean boundary is flat, ordered and at 0 K. 3,081 trials on interatomic potentials, ranked by the learned potential PET-MAD, proposed its forms. r²SCAN relaxed the best in a periodic bicrystal, whose boundaries are about 13 Å apart, and this is the lowest that ended soundly, or the simplest that ties with it. It was then set between two perfect crystals at r²SCAN's lattice, which were held at the offset of that bicrystal's grains, and r²SCAN relaxed the 20 Å between them again, in a slab with about 7 Å or more of each. At 1.06 guests per nm², a learned potential proposed the guest's sites, r²SCAN relaxed 10 of them, and the lowest sound one was taken. Each denser cell starts from that site in a smaller repeat, with no new search, so it needn't be the lowest form at its coverage, and whether it would form wasn't calculated. Every cell was relaxed as a bicrystal with guests at one of its two boundaries, whose grains could part and slide, and then between perfect crystals as the clean one was. The guests are an ordered array, and not a random one. The dilute guest had no moment over 0.1 μB, so no cell has spin.", "tests": "On 15 ordered grain boundaries in 11 conductors, 25 Å of each crystal in the slab changed the resistance by at most 0.5%. Relaxing a region about 10 Å thicker around each of those boundaries changed its resistance by at most 2%. As a second code, SIESTA with TBtrans repeated 200 of our smaller ordered boundaries in PBEsol, on the same structures and by the same formula. Of those, 95 had a guest, and 183 were drawn at random. It gave no result on 2 more. Our DFT code's whole resistance differed from SIESTA's by a median 1.3%, and by at most 20%. In seven null tests, in which the guest was the host's own atom in a shaken supercell, the resistance came within 1.5% of the clean boundary's, and our margin for a real change is twice that. Without the refined run, what the guests add in the main method moved by a median 0.2% of the clean boundary's resistance, and by at most 3%, in 51 cells of 19 cases. A null test at copper's coherent twin was then 3.6% off, so without that run the margin is 7% at a boundary that reflects under a tenth.", "lab_check": "We found no usable measurement of what a known amount of an impurity adds to a boundary's resistance. On elemental metals' clean boundaries this method missed its lab check, as in earlier studies, since real polycrystals resisted up to several times as much.", "the_dilute_site": {"about": "In r²SCAN, PBEsol and RPBE, on r²SCAN's structures, scaled to each method's lattice, at a fixed length and at 0 K. A negative energy favours the boundary over the guest's lowest site in the bulk. In 20 tests, twice the area moved such an energy by about 0.04 eV on average (3 to 6% of the mean size), and by 0.2 eV at most. The lab check above isn't of these energies.", "sort": "an added atom", "distance_from_the_boundary's_plane_A": 0.48, "segregation_energy_eV": {"r²SCAN": -3.05, "PBEsol": -2.93, "RPBE": -2.84}}, "by_coverage": [{"guests_per_nm2": 1.06, "guests'_spacing_along_their_rows_and_between_those_A": [9.4, 10.1], "doubts": ["Some of these results are doubtful; see the notes after them."], "results": {"r²SCAN": {"specific_resistance_fOhm_m2": 1.27, "conductance_per_fOhm_m2": 0.4048, "perfect_crystal's_ballistic_conductance_per_fOhm_m2": 0.832, "percent_of_channels_reflected": 51.4, "program's_estimate_of_the_k_sum's_error_in_the_conductance_percent": 0.7}, "PBEsol": {"specific_resistance_fOhm_m2": 1.18, "conductance_per_fOhm_m2": 0.4403, "perfect_crystal's_ballistic_conductance_per_fOhm_m2": 0.914, "percent_of_channels_reflected": 51.8, "program's_estimate_of_the_k_sum's_error_in_the_conductance_percent": 0.7}, "LAK": {"specific_resistance_fOhm_m2": 1.51, "conductance_per_fOhm_m2": 0.3463, "perfect_crystal's_ballistic_conductance_per_fOhm_m2": 0.726, "percent_of_channels_reflected": 52.3, "program's_estimate_of_the_k_sum's_error_in_the_conductance_percent": 0.7}, "PBEsol+SOC": {"specific_resistance_fOhm_m2": 1.41, "conductance_per_fOhm_m2": 0.3702, "perfect_crystal's_ballistic_conductance_per_fOhm_m2": 0.777, "percent_of_channels_reflected": 52.3, "program's_estimate_of_the_k_sum's_error_in_the_conductance_percent": 0.9}}, "clean_boundary's_specific_resistance_fOhm_m2": {"r²SCAN": 1.17, "PBEsol": 1.1, "LAK": 1.37, "PBEsol+SOC": 1.28}, "added_resistance_fOhm_m2": {"r²SCAN": 0.1, "PBEsol": 0.07, "LAK": 0.14, "PBEsol+SOC": 0.13}, "added_as_percent_of_the_clean": {"r²SCAN": 8, "PBEsol": 7, "LAK": 10, "PBEsol+SOC": 10}, "agreement": "All 4 methods with a value have it raise the resistance, by 7% to 10%.", "in_r²SCAN": {"guest's_neighbours_within_1.25_times_its_shortest_bonds_A": {"W": [2.03, 2.05, 2.05, 2.1]}, "widening_over_the_clean_boundary_A": 0.08, "grains'_slide_from_the_start_A": 0.13, "largest_change_in_a_distance_under_3.5_A_from_the_start_A": 0.06, "guest's_Bader_charge_e": -1.26}, "notes_on_the_results": {"doubts": ["In r²SCAN and PBEsol and LAK and PBEsol+SOC this cell or the clean one lacks the second, refined self-consistent run, so their difference is less sure."]}}, {"guests_per_nm2": 2.66, "guests'_spacing_along_their_rows_and_between_those_A": [5.5, 6.8], "doubts": ["Some of these results are doubtful; see the notes after them."], "results": {"r²SCAN": {"specific_resistance_fOhm_m2": 1.63, "conductance_per_fOhm_m2": 0.3531, "perfect_crystal's_ballistic_conductance_per_fOhm_m2": 0.83, "percent_of_channels_reflected": 57.4, "program's_estimate_of_the_k_sum's_error_in_the_conductance_percent": 0.7}, "PBEsol": {"specific_resistance_fOhm_m2": 1.47, "conductance_per_fOhm_m2": 0.39, "perfect_crystal's_ballistic_conductance_per_fOhm_m2": 0.913, "percent_of_channels_reflected": 57.3, "program's_estimate_of_the_k_sum's_error_in_the_conductance_percent": 0.8}, "LAK": {"specific_resistance_fOhm_m2": 1.97, "conductance_per_fOhm_m2": 0.2985, "perfect_crystal's_ballistic_conductance_per_fOhm_m2": 0.725, "percent_of_channels_reflected": 58.8, "program's_estimate_of_the_k_sum's_error_in_the_conductance_percent": 0.7}, "PBEsol+SOC": {"specific_resistance_fOhm_m2": 1.74, "conductance_per_fOhm_m2": 0.3303, "perfect_crystal's_ballistic_conductance_per_fOhm_m2": 0.775, "percent_of_channels_reflected": 57.4, "program's_estimate_of_the_k_sum's_error_in_the_conductance_percent": 0.8}}, "clean_boundary's_specific_resistance_fOhm_m2": {"r²SCAN": 1.17, "PBEsol": 1.1, "LAK": 1.37, "PBEsol+SOC": 1.28}, "added_resistance_fOhm_m2": {"r²SCAN": 0.45, "PBEsol": 0.37, "LAK": 0.6, "PBEsol+SOC": 0.45}, "added_as_percent_of_the_clean": {"r²SCAN": 39, "PBEsol": 33, "LAK": 43, "PBEsol+SOC": 35}, "agreement": "All 4 methods with a value have it raise the resistance, by 33% to 43%.", "in_r²SCAN": {"guest's_neighbours_within_1.25_times_its_shortest_bonds_A": {"W": [2.03, 2.05, 2.06, 2.12]}, "widening_over_the_clean_boundary_A": 0.19, "grains'_slide_from_the_start_A": 0.28, "largest_change_in_a_distance_under_3.5_A_from_the_start_A": 0.33, "guest's_Bader_charge_e": -1.26}, "notes_on_the_results": {"doubts": ["In r²SCAN and PBEsol and LAK and PBEsol+SOC this cell or the clean one lacks the second, refined self-consistent run, so their difference is less sure.", "In the transmission's longer slab r²SCAN leaves a force of 0.11 eV/Å on a relaxed atom."]}}, {"guests_per_nm2": 5.32, "guests'_spacing_along_their_rows_and_between_those_A": [2.7, 6.8], "doubts": ["Some of these results are doubtful; see the notes after them."], "results": {"r²SCAN": {"specific_resistance_fOhm_m2": 1.84, "conductance_per_fOhm_m2": 0.3286, "perfect_crystal's_ballistic_conductance_per_fOhm_m2": 0.832, "percent_of_channels_reflected": 60.5, "program's_estimate_of_the_k_sum's_error_in_the_conductance_percent": 0.7}, "PBEsol": {"specific_resistance_fOhm_m2": 1.7, "conductance_per_fOhm_m2": 0.3579, "perfect_crystal's_ballistic_conductance_per_fOhm_m2": 0.914, "percent_of_channels_reflected": 60.9, "program's_estimate_of_the_k_sum's_error_in_the_conductance_percent": 0.8}, "LAK": {"specific_resistance_fOhm_m2": 2.15, "conductance_per_fOhm_m2": 0.2836, "perfect_crystal's_ballistic_conductance_per_fOhm_m2": 0.725, "percent_of_channels_reflected": 60.9, "program's_estimate_of_the_k_sum's_error_in_the_conductance_percent": 0.7}, "PBEsol+SOC": {"specific_resistance_fOhm_m2": 1.89, "conductance_per_fOhm_m2": 0.3145, "perfect_crystal's_ballistic_conductance_per_fOhm_m2": 0.775, "percent_of_channels_reflected": 59.4, "program's_estimate_of_the_k_sum's_error_in_the_conductance_percent": 0.7}}, "clean_boundary's_specific_resistance_fOhm_m2": {"r²SCAN": 1.17, "PBEsol": 1.1, "LAK": 1.37, "PBEsol+SOC": 1.28}, "added_resistance_fOhm_m2": {"r²SCAN": 0.67, "PBEsol": 0.6, "LAK": 0.77, "PBEsol+SOC": 0.61}, "added_as_percent_of_the_clean": {"r²SCAN": 57, "PBEsol": 54, "LAK": 56, "PBEsol+SOC": 47}, "agreement": "All 4 methods with a value have it raise the resistance, by 47% to 57%.", "in_r²SCAN": {"guest's_neighbours_within_1.25_times_its_shortest_bonds_A": {"W": [2.08, 2.08, 2.08, 2.11]}, "widening_over_the_clean_boundary_A": 0.3, "grains'_slide_from_the_start_A": 0.38, "largest_change_in_a_distance_under_3.5_A_from_the_start_A": 0.22, "guest's_Bader_charge_e": -1.24}, "notes_on_the_results": {"doubts": ["From its start at the searched site the grains slid by 0.4 Å, and neighbours' distances changed by up to 0.2 Å. So the boundary has changed its form, and the added resistance includes that.", "In r²SCAN and PBEsol and LAK and PBEsol+SOC this cell or the clean one lacks the second, refined self-consistent run, so their difference is less sure.", "In the transmission's longer slab r²SCAN leaves a force of 0.10 eV/Å on a relaxed atom."]}}], "the_boundary": {"about": "In r²SCAN, for the clean boundary in the periodic bicrystal. A bond joins atoms within 3.83 Å. An atom is disturbed if its neighbours lie, as a root mean square, over a tenth of the shortest bond from their places in either grain.", "lattice_constants_A": [3.169, 3.169, 3.169], "energy_J_m2": 2.531, "excess_volume_A3_per_A2": 0.29, "repeat's_area_A2": 18.8, "the_boundary's_plane_is": "no mirror or glide plane", "disturbed_atoms_per_nm2": 31.9, "net_bonds_missing_per_nm2": 5.3, "shortest_distances_A": {"bicrystal": {"W–W": 2.55}, "bulk": {"W–W": 2.74}}}, "structure_at_5.32_guests_per_nm2": {"guest's_place_among_the_atoms_between_counted_from_0": 11, "repeat_in_the_plane_A": [[2.7444, 0.0, 0.0], [-0.9148, 6.8458, 0.0]], "lower_crystal": {"fills_the_heights_below_A": 3.389, "vectors_A": [[2.7444, 0.0, 0.0], [-0.9148, 6.8458, 0.0], [-0.9148, 2.4449, 0.8469]], "atoms_A": [["W", 1.344, 4.634, 6.353]]}, "atoms_between_A": [["W", 0.433, 4.142, 3.814], ["W", -0.487, 6.588, 4.657], ["W", 2.257, 2.183, 5.503], ["W", 1.342, 4.631, 6.345], ["W", 1.344, 0.239, 7.203], ["W", 0.445, 2.678, 8.048], ["W", -0.475, 5.118, 8.87], ["W", 2.256, 0.726, 9.77], ["W", 1.446, 3.191, 10.583], ["W", 0.358, 5.594, 11.354], ["W", 0.348, 1.19, 12.352], ["O", 1.696, 2.747, 12.604], ["W", 1.154, 5.957, 13.8], ["W", 2.029, 3.405, 14.551], ["W", 0.226, 0.988, 15.419], ["W", 0.211, 5.366, 16.279], ["W", 1.141, 2.939, 17.088], ["W", 2.054, 0.5, 17.956], ["W", 2.052, 4.891, 18.8], ["W", 0.212, 2.446, 19.641], ["W", 1.128, 0.0, 20.492], ["W", 1.13, 4.401, 21.34], ["W", 2.045, 1.96, 22.187], ["W", -0.696, 6.361, 23.03]], "upper_crystal": {"fills_the_heights_above_A": 23.455, "vectors_A": [[-2.7444, 0.0, 0.0], [0.9148, -6.8458, 0.0], [0.9148, -2.4449, 0.8469]], "atoms_A": [["W", 0.216, 2.451, 19.644]]}}, "run_times": ["r²SCAN relaxation between two leads, in our DFT code, 2 runs (39 to 40 atoms): 52 to 105 s each on 16 vCPUs (AMD EPYC, Intel Xeon 6975P-C).", "r²SCAN relaxation of a bicrystal and its third vector, in our DFT code, 2 runs (150 to 151 atoms): 170 to 531 s each on 32 vCPUs (AMD EPYC, AMD EPYC 9755).", "r²SCAN relaxation between two leads, in our DFT code, 2 runs (79 to 196 atoms): 249 to 443 s each on 32 vCPUs (AMD EPYC, AMD EPYC 9755).", "r²SCAN transmission in our DFT code (296 atoms): 870 s on one H100.", "PBEsol transmission in our DFT code (296 atoms): 774 s on one H100.", "LAK transmission in our DFT code (296 atoms): 889 s on one H100.", "transmission in our DFT code, with no result as it ran out of memory: 204 s on one H100.", "PBEsol+SOC transmission in our DFT code, in which at least one calculation stopped for want of memory: 902 s on 32 vCPUs (Intel Xeon).", "PBEsol+SOC transmission in our DFT code, 3 runs (60 to 296 atoms): 332 to 9,811 s each on one H100.", "r²SCAN transmission in our DFT code, 2 runs (59 to 60 atoms): 2,029 to 21,884 s each on 16 vCPUs (AMD EPYC, Intel Xeon).", "PBEsol transmission in our DFT code, 2 runs (59 to 60 atoms): 1,644 to 2,670 s each on 16 vCPUs (AMD EPYC, Intel Xeon 6975P-C).", "LAK transmission in our DFT code, 2 runs (59 to 60 atoms): 2,449 to 3,850 s each on 16 vCPUs (AMD EPYC, Intel Xeon).", "PBEsol+SOC transmission in our DFT code (59 atoms): 3,982 s on 32 vCPUs (AMD EPYC).", "r²SCAN relaxation of a bicrystal and its third vector, in our DFT code, 4 runs (30 to 61 atoms): 77 to 193 s each on 16 vCPUs (Intel Xeon, Intel Xeon 6975P-C).", "r²SCAN transmission in our DFT code (119 atoms): 3,965 s on 32 vCPUs (Intel Xeon).", "PBEsol transmission in our DFT code (119 atoms): 4,277 s on 32 vCPUs (Intel Xeon).", "LAK transmission in our DFT code (119 atoms): 6,332 s on 32 vCPUs (Intel Xeon)."]}